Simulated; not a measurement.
{"material": "amorphous SiO₂/largely crystalline HfO₂ with an oxide layer of 75% Sr and 25% Te", "family": "dipole layers between amorphous silica and largely crystalline hafnia", "design": {"dopant": "Te", "codopant": "Sr", "share": 75}, "added_cations_1e14_per_cm2": {"Sr": 5.44, "Te": 1.81}, "method": "Learned potentials made this structure. NEP89 quenched the two films, and PET-MAD relaxed them, and then, with every mass set to 25 u, melted the middle of the stack at 5000 K, held it at 3200 K for 4.5 ps, cooled it to 1400 K in 9 ps and then to 100 K, and relaxed it. r²SCAN at 500 eV (PAW, Γ point, dipole correction) then relaxed it for up to 12 steps, towards 0.12 eV/Å. Atoms tagged 0 stayed where the potentials put them, and those tagged 2 moved as one body. The undoped stacks' and crystalline oxides' values were calculated beforehand in the DFT code, with the same PAW files. A threshold shift is the vacuum step of a blank, which is the same stack with a layer of HfO₂, less this stack's.", "check_against_measurements": "This method missed its check: for six elements, differences between mean shifts were 0.32 V off, where 0.25 was allowed and predicting no change gives 0.44. That supports a large change's direction, and not its size. The other quantities are unchecked. Measured with Sr alone, in other stacks: the most negative of five caps of unknown dose (Kirsch et al., Applied Physics Letters, 2008), whose shifts were 0.25 to 0.6 V in size (Sivasubramani et al., VLSI Symposium 2007). No measured shift was compared for Te.", "limits": "There is no silicon channel, gate metal or fixed charge, and the layer was put at the interface by hand. The potentials have no explicit long-range electrostatics. PET-MAD's energies favour large dipoles more than r²SCAN's do, so it probably exaggerates differences between layers. The slab's free faces can set its gap. The melt's height is fixed by an assumed volume for each oxide, which the added thickness mostly repeats.", "note": "This is one small glass. Its step scatters from glass to glass by 0.6 to 1.2 V, depending on the layer, so only the mean of many is a prediction. A state's shares are as the DFT code divides it among the atoms, and another division would give other shares.", "zero_of_the_shifts": "The blank only adds HfO₂ to HfO₂, which should shift nothing, yet its vacuum step lies 0.26 ± 0.05 V from that of the stack with no layer, for an unknown cause. So the zero of these shifts is unsure by about that much, and those from the blank were mostly more negative than the measured ones.", "threshold_shift_of_all_cells_V": {"mean": -1.175, "standard_error": 0.09, "cells": 128, "mean_from_the_stack_with_no_layer": -0.911}, "r2SCAN": {"vacuum_step_hafnia_less_silica_eV": 1.806, "slab_gap_eV": 2.373, "highest_filled_state_shares": {"O": 0.95, "Si": 0.0, "Hf": 0.05, "Sr": 0.0, "Te": 0.0}, "lowest_empty_state_shares": {"O": 0.61, "Si": 0.23, "Hf": 0.0, "Sr": 0.02, "Te": 0.14}, "threshold_shift_V": -3.326, "largest_force_left_eV_per_angstrom": 0.04, "dopants": {"Sr": {"effective_coordination_number": 5.28, "oxygen_bond_angstrom": 2.533, "share_of_its_oxygens_on_Si": 0.5, "share_of_its_oxygens_on_Hf": 0.57}, "Te": {"effective_coordination_number": 3.35, "oxygen_bond_angstrom": 1.922, "share_of_its_oxygens_on_Si": 0.62, "share_of_its_oxygens_on_Hf": 0.25}}, "Si_O_Si_bridges": 42, "oxygens_on_one_Si": 12, "O_O_bonds": 0}, "structure_from_the_learned_potentials": {"cell_angstrom": [10.5, 10.5, 30.0], "elements": "O Si O Si O O O Si O O Si Si O O Si Si O Si O Si O O O O O O Si O O Si Si O Si O O O O O O O O O Si O Si Si Si Si O O O O O O O O Si Si O O O O Si Si O O Si O O O O Si O O Hf O Hf O O O O O O O Hf Hf O Hf O O O O O O O O O O O Hf O Hf O O O Hf Hf O Hf O Hf O O O O Hf O O O O O Hf Hf Hf O Hf O Hf O O O O O Hf Hf O Hf Hf Hf O Hf O Hf O O O Sr Sr O Sr Sr Te O O O O O Te O Sr O Sr", "tags": "100110101110011100010110001110011100100000011001011110001000101100111110121121111111111222122111222222212111222122212121222111112221211222211122111111111111111111", "positions_angstrom": [[6.191, 0.479, 12.448], [8.084, 5.656, 6.875], [2.458, 1.23, 8.071], [0.565, 10.394, 16.192], [4.154, 6.37, 10.261], [4.621, 7.228, 5.78], [2.345, 2.873, 10.169], [8.967, 0.831, 7.459], [3.549, 7.43, 12.781], [5.983, 8.61, 11.048], [1.503, 2.14, 11.333], [7.81, 8.662, 7.076], [7.625, 8.585, 8.709], [8.578, 7.149, 10.91], [3.177, 6.333, 11.574], [6.712, 9.335, 9.779], [8.011, 5.58, 8.503], [2.859, 3.557, 6.042], [8.404, 7.239, 6.548], [9.329, 7.03, 14.641], [5.014, 1.647, 7.518], [10.068, 7.77, 13.26], [1.021, 10.11, 14.693], [6.356, 9.006, 6.444], [0.539, 3.223, 8.239], [4.599, 8.04, 8.243], [6.982, 1.26, 11.217], [8.931, 4.619, 10.686], [5.5, 6.143, 14.077], [5.016, 5.669, 6.194], [3.93, 6.607, 8.669], [7.676, 10.482, 10.468], [1.245, 7.373, 9.487], [3.079, 4.885, 12.164], [9.648, 1.973, 6.51], [4.716, 5.544, 7.772], [1.153, 0.621, 10.819], [10.43, 6.488, 9.227], [6.643, 5.344, 6.11], [5.637, 10.237, 9.033], [2.336, 6.854, 8.427], [2.965, 3.714, 7.653], [6.07, 1.26, 8.664], [8.09, 2.266, 11.737], [4.56, 7.445, 14.109], [10.417, 3.417, 6.721], [4.815, 8.59, 6.714], [9.081, 8.229, 12.032], [9.85, 0.458, 8.754], [9.93, 9.386, 11.231], [7.867, 9.026, 12.793], [0.117, 2.9, 11.562], [1.792, 7.11, 11.015], [3.967, 4.629, 5.447], [7.546, 1.38, 8.017], [0.984, 8.976, 9.319], [6.303, 9.319, 12.477], [3.644, 0.997, 6.929], [3.87, 9.921, 6.499], [9.304, 4.615, 6.49], [2.301, 2.148, 12.731], [1.226, 3.705, 5.738], [8.974, 5.973, 9.791], [9.165, 3.494, 11.824], [8.76, 9.914, 6.671], [3.258, 1.998, 5.682], [0.121, 10.173, 9.949], [5.435, 8.843, 13.745], [6.052, 2.021, 10.118], [8.978, 4.021, 13.324], [8.623, 8.103, 15.637], [2.073, 2.758, 8.606], [8.074, 6.488, 13.676], [3.244, 9.124, 22.731], [5.505, 1.654, 18.039], [1.187, 2.933, 15.315], [1.491, 8.009, 23.017], [1.731, 2.6, 20.887], [2.553, 8.163, 18.659], [9.352, 9.795, 18.962], [7.091, 1.616, 19.384], [9.895, 2.312, 18.341], [7.245, 1.839, 16.764], [10.089, 7.235, 18.696], [3.282, 1.169, 20.384], [3.885, 4.303, 19.337], [4.65, 0.198, 19.223], [10.242, 0.096, 24.12], [8.49, 4.194, 24.546], [4.989, 4.193, 24.553], [1.217, 7.757, 20.824], [8.493, 1.388, 24.495], [1.494, 9.448, 24.543], [5.456, 5.092, 20.589], [2.497, 5.268, 20.28], [5.774, 3.659, 18.419], [10.241, 9.124, 22.73], [8.49, 9.446, 24.546], [4.991, 6.636, 24.496], [3.243, 5.344, 24.122], [10.238, 1.346, 22.535], [3.244, 0.093, 24.122], [1.488, 6.638, 24.488], [7.17, 4.396, 15.328], [1.487, 1.389, 24.492], [8.472, 0.932, 18.12], [9.845, 6.294, 20.451], [7.176, 9.788, 17.416], [6.742, 0.094, 24.122], [3.244, 3.874, 22.731], [8.49, 2.758, 23.02], [8.39, 7.696, 20.903], [6.738, 3.875, 22.732], [3.243, 1.347, 22.54], [4.992, 9.445, 24.549], [10.416, 2.884, 20.143], [6.736, 6.598, 22.54], [1.7, 0.044, 20.087], [6.739, 9.125, 22.73], [8.604, 2.826, 20.973], [10.241, 6.596, 22.535], [8.49, 8.009, 23.019], [6.74, 5.343, 24.124], [3.185, 7.067, 20.298], [4.848, 2.679, 20.833], [0.834, 9.072, 19.197], [7.035, 7.262, 18.367], [6.621, 6.731, 20.318], [1.494, 4.196, 24.545], [3.243, 6.597, 22.538], [4.995, 1.388, 24.498], [1.605, 0.834, 17.026], [8.493, 6.635, 24.49], [2.77, 2.417, 16.634], [6.769, 3.489, 20.331], [10.242, 3.872, 22.73], [4.991, 8.007, 23.021], [1.493, 2.758, 23.018], [10.242, 5.344, 24.119], [8.023, 5.218, 20.201], [8.58, 8.323, 17.7], [4.986, 7.915, 20.843], [4.99, 2.757, 23.022], [6.74, 1.349, 22.538], [4.318, 6.287, 18.661], [0.458, 8.983, 17.065], [5.148, 5.241, 16.5], [1.675, 9.247, 12.82], [10.251, 5.986, 15.393], [7.401, 0.042, 15.18], [4.859, 8.688, 17.88], [2.07, 3.846, 13.824], [4.467, 1.425, 16.34], [2.977, 4.362, 17.357], [3.885, 7.526, 15.54], [0.084, 4.689, 19.584], [3.645, 3.632, 14.775], [7.042, 4.916, 13.576], [3.408, 2.333, 18.668], [1.613, 6.52, 17.057], [9.545, 0.572, 16.217], [9.376, 3.406, 16.031]]}, "structure_after_r2SCAN": {"cell_angstrom": [10.5, 10.5, 30.0], "elements": "O Si O Si O O O Si O O Si Si O O Si Si O Si O Si O O O O O O Si O O Si Si O Si O O O O O O O O O Si O Si Si Si Si O O O O O O O O Si Si O O O O Si Si O O Si O O O O Si O O Hf O Hf O O O O O O O Hf Hf O Hf O O O O O O O O O O O Hf O Hf O O O Hf Hf O Hf O Hf O O O O Hf O O O O O Hf Hf Hf O Hf O Hf O O O O O Hf Hf O Hf Hf Hf O Hf O Hf O O O Sr Sr O Sr Sr Te O O O O O Te O Sr O Sr", "tags": "100110101110011100010110001110011100100000011001011110001000101100111110121121111111111222122111222222212111222122212121222111112221211222211122111111111111111111", "positions_angstrom": [[6.154, 0.494, 12.404], [8.084, 5.656, 6.875], [2.458, 1.23, 8.071], [0.518, 10.513, 16.143], [4.166, 6.376, 10.247], [4.621, 7.228, 5.78], [2.339, 2.875, 10.162], [8.967, 0.831, 7.459], [3.573, 7.441, 12.744], [6.003, 8.622, 11.038], [1.466, 2.164, 11.333], [7.81, 8.662, 7.076], [7.625, 8.585, 8.709], [8.576, 7.2, 10.884], [3.175, 6.349, 11.561], [6.732, 9.358, 9.789], [8.011, 5.58, 8.503], [2.859, 3.557, 6.042], [8.404, 7.239, 6.548], [9.378, 7.085, 14.612], [5.014, 1.647, 7.518], [10.112, 7.824, 13.224], [0.898, 10.226, 14.615], [6.356, 9.006, 6.444], [0.539, 3.223, 8.239], [4.599, 8.04, 8.243], [6.952, 1.299, 11.21], [8.903, 4.663, 10.703], [5.55, 6.21, 14.043], [5.016, 5.669, 6.194], [3.93, 6.607, 8.669], [7.672, 10.539, 10.443], [1.243, 7.379, 9.493], [3.03, 4.896, 12.104], [9.648, 1.973, 6.51], [4.716, 5.544, 7.772], [1.189, 0.629, 10.796], [10.43, 6.488, 9.227], [6.643, 5.344, 6.11], [5.637, 10.237, 9.033], [2.336, 6.854, 8.427], [2.965, 3.714, 7.653], [6.07, 1.26, 8.664], [8.015, 2.334, 11.734], [4.567, 7.475, 14.087], [10.417, 3.417, 6.721], [4.815, 8.59, 6.714], [9.089, 8.26, 12.031], [9.85, 0.458, 8.754], [9.919, 9.423, 11.214], [7.874, 9.068, 12.769], [0.033, 2.86, 11.417], [1.798, 7.134, 11.005], [3.967, 4.629, 5.447], [7.546, 1.38, 8.017], [0.984, 8.976, 9.319], [6.308, 9.34, 12.473], [3.644, 0.997, 6.929], [3.87, 9.921, 6.499], [9.304, 4.615, 6.49], [2.195, 2.234, 12.75], [1.226, 3.705, 5.738], [8.966, 6.0, 9.808], [9.141, 3.515, 11.827], [8.76, 9.914, 6.671], [3.258, 1.998, 5.682], [0.138, 10.184, 9.958], [5.422, 8.878, 13.718], [6.018, 2.04, 10.09], [9.008, 4.02, 13.333], [8.638, 8.142, 15.58], [2.073, 2.758, 8.606], [8.15, 6.516, 13.611], [3.235, 9.267, 22.646], [5.463, 1.822, 17.98], [1.106, 3.07, 15.281], [1.483, 8.152, 22.932], [1.779, 2.784, 20.792], [2.557, 8.346, 18.605], [9.31, 9.837, 18.922], [7.034, 1.738, 19.322], [9.868, 2.302, 18.353], [7.222, 1.924, 16.73], [10.107, 7.285, 18.614], [3.248, 1.294, 20.322], [3.817, 4.419, 19.339], [4.607, 0.338, 19.125], [10.233, 0.24, 24.034], [8.482, 4.337, 24.461], [4.981, 4.336, 24.468], [1.198, 7.918, 20.75], [8.485, 1.531, 24.41], [1.485, 9.591, 24.458], [5.396, 5.212, 20.558], [2.384, 5.465, 20.131], [5.723, 3.816, 18.368], [10.232, 9.267, 22.645], [8.482, 9.589, 24.46], [4.982, 6.78, 24.411], [3.234, 5.487, 24.037], [10.23, 1.49, 22.45], [3.235, 0.236, 24.037], [1.48, 6.781, 24.403], [7.228, 4.556, 15.378], [1.479, 1.532, 24.407], [8.406, 0.97, 18.119], [9.834, 6.365, 20.385], [7.192, 9.842, 17.328], [6.733, 0.238, 24.037], [3.235, 4.017, 22.646], [8.481, 2.901, 22.935], [8.393, 7.782, 20.794], [6.729, 4.018, 22.647], [3.235, 1.49, 22.455], [4.983, 9.588, 24.464], [10.398, 2.904, 20.136], [6.728, 6.741, 22.455], [1.613, 0.238, 19.997], [6.73, 9.269, 22.645], [8.568, 2.936, 20.895], [10.232, 6.739, 22.45], [8.482, 8.152, 22.934], [6.731, 5.486, 24.039], [3.166, 7.223, 20.241], [4.803, 2.8, 20.736], [0.816, 9.204, 19.149], [7.016, 7.314, 18.275], [6.602, 6.838, 20.263], [1.486, 4.339, 24.46], [3.234, 6.74, 22.453], [4.986, 1.531, 24.413], [1.601, 0.955, 16.906], [8.484, 6.778, 24.404], [2.755, 2.561, 16.582], [6.739, 3.614, 20.284], [10.234, 4.015, 22.645], [4.983, 8.15, 22.936], [1.484, 2.901, 22.933], [10.234, 5.487, 24.034], [7.978, 5.317, 20.119], [8.585, 8.363, 17.655], [4.988, 8.061, 20.745], [4.982, 2.9, 22.937], [6.731, 1.492, 22.453], [4.292, 6.421, 18.622], [0.427, 9.109, 17.011], [5.168, 5.401, 16.561], [1.706, 9.293, 12.866], [10.329, 6.053, 15.338], [7.43, 0.164, 15.15], [4.875, 8.81, 17.883], [1.95, 3.965, 13.813], [4.456, 1.635, 16.243], [2.967, 4.499, 17.308], [3.854, 7.58, 15.49], [-0.026, 4.7, 19.525], [3.535, 3.794, 14.72], [7.085, 4.968, 13.618], [3.368, 2.457, 18.594], [1.651, 6.605, 17.084], [9.512, 0.705, 16.194], [9.363, 3.488, 16.177]]}, "run_times": ["melt and quench of 2 cells with the learned potential PET-MAD, 64 runs (162 atoms): 2,706 to 5,179 s each on 4 vCPUs (AMD EPYC, Intel Xeon).", "r²SCAN relaxation, 128 runs (162 atoms): 121 to 1,333 s each on 16 vCPUs (AMD EPYC, Intel Xeon).", "HSE06 single point, 4 runs (162 atoms): 609 to 1,243 s each on 16 vCPUs (AMD EPYC, Intel Xeon)."]}